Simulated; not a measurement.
{"formula": "NiIr2Pt", "space_group": "Pmm2", "property": "magnetic ordering temperature, exchange couplings and magnons", "method": {"name": "r²SCAN linear response, with a classical Monte Carlo", "program": "The DFT code and UppASD 6.0.2"}, "notes": ["The spins are turned slightly, with all the electrons free to relax, and the energy is mapped on E = −Σ J e·e over pairs of unit vectors, so a positive J favours parallel spins.", "The model leaves out anisotropy, which can hold a collinear order against a small gain.", "The Curie–Weiss temperature is much rougher than an ordering temperature, and can have the wrong sign where couplings compete.", "A coupling's neighbours are the number of such pairs that an atom of its first site has, on average.", "An element's sites are numbered as they come in the structure.", "The values leave out spin–orbit coupling."], "caution": "Some of these results are doubtful; see the notes after them.", "values": {"curie_temperature_K": null, "mean_field_temperature_K": null, "curie_weiss_temperature_K": 51, "model_keeps_the_order": false, "magnon_bandwidth_meV": null, "mean_spins_with_what_they_induce_μB": {"Ni": 0.83}, "chief_couplings": [{"pair": "Ni–Ni", "distance_Å": 2.71, "neighbours": 2, "J_meV": 2.61}, {"pair": "Ni–Ni", "distance_Å": 3.76, "neighbours": 2, "J_meV": 0.34}, {"pair": "Ni–Ni", "distance_Å": 4.64, "neighbours": 4, "J_meV": 0.76}, {"pair": "Ni–Ni", "distance_Å": 5.36, "neighbours": 2, "J_meV": 3.0}, {"pair": "Ni–Ni", "distance_Å": 5.43, "neighbours": 2, "J_meV": 1.41}, {"pair": "Ni–Ni", "distance_Å": 6.55, "neighbours": 4, "J_meV": 0.93}, {"pair": "Ni–Ni", "distance_Å": 7.52, "neighbours": 2, "J_meV": 0.99}, {"pair": "Ni–Ni", "distance_Å": 10.71, "neighbours": 8, "J_meV": -1.02}, {"pair": "Ni–Ni", "distance_Å": 10.71, "neighbours": 2, "J_meV": -0.39}]}, "structure": {"cell": {"a": 2.714, "b": 3.76, "c": 5.36}, "sites": [["Ni", "1a", 0, 0, 0], ["Ir", "1a", 0, 0, 0.4828], ["Ir", "1d", 0.5, 0.5, 0.2462], ["Pt", "1d", 0.5, 0.5, 0.7556]], "relaxed_in": "r²SCAN", "starting_structure": "a calculated one from the Alexandria database"}, "ground_state": {"method": "r²SCAN", "program": "dft", "energy_above_hull_meV_per_atom": 72, "magnetic_order": "ferromagnetic", "kind_of_order_is_decided_in_this_method": false}, "notes_on_the_results": {"notes": ["In this calculation it is a metal. The moment on Ir2 (0.11 μB) counts as induced, and not as a spin. Induced moments are by Hirshfeld's partitioning.", "All of one atom's couplings add up to: Ni +13.2 meV. The model fades them out between 12 and 24 Å, and each sum is of the faded ones, though the chief couplings are given whole.", "Cooled in UppASD, the model ends in a spiral with a period of about 13 Å, 7.6 meV per spin below this order. That gain is 53.4% of the cooled state's energy. In that state the Ni–Ni pairs at 9.27 Å that are parallel in this order have a mean cosine of −0.90, and the Ni–Ni pairs at 10.71 Å that are parallel in this order have a mean cosine of −0.52.", "In a classical Monte Carlo (UppASD) the cooled state orders at 96 K, against 110 K in mean field. Since that state isn't the collinear order that was calculated, neither of its temperatures is given as a value. Couplings from small turns may not hold so far from the calculated order, so they suggest only that turning some spins would lower it. Moments this small change their size as they turn, which the model leaves out, so the temperatures may be wrong by a factor of two or more.", "The response is on a k-mesh of 1,950 points, with a smearing of 0.1 eV.", "A metal's distant couplings converge slowly. In our test on 142 metals of up to 16 atoms, by the force theorem, a k-mesh 1.5 times as fine, with the couplings faded out by 36 Å, changed the mean-field temperature by a median 1%. It changed those stiffnesses and magnon speeds that we would give as values by a median 3%, and one in ten by over 14%, and it reversed the order's stability against small turns in 9 of the metals.", "The remaining notes are on the crystal's structure and ground state.", "The magnetic order is undecided, since the lowest states are too close to rank with confidence. DFT often gives a metal weak moments that the real one lacks, so this one's may not be real."]}, "run_times": {"this_property": ["r²SCAN single point (4 atoms, 280 k-points, spin-polarised, light settings): 14 s on 4 vCPUs (Intel Xeon).", "r²SCAN single point with exchange couplings (4 atoms, 1,950 k-points, spin-polarised): 17 min on 8 vCPUs (Intel Xeon).", "UppASD, classical Heisenberg Monte Carlo temperature scan with the model's ground state (1 spin and 526 couplings per cell, supercells of some thousands of spins): 11 min on 2 vCPUs (AMD EPYC).", "Together these used 2.7 vCPU-hours."]}}